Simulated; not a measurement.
{"formula": "Ca2ZnGa", "space_group": "Fm-3m", "property": "relaxed structure and formation energy", "method": {"name": "r²SCAN", "program": "dft", "known_error": "On alloys and other crystals with few anions or none in our tests, it missed measured formation enthalpies by 0.05 eV per atom and volumes by 1.5% on average. Its competing phases and elements may have used any of our builds. Put on one zero, their energies agreed within 0.13 meV per atom in nine of ten, but about one magnetic run in fifty ended in another state."}, "notes": ["A learned potential took the relaxation's first steps, and DFT finished it. No distortion of lower symmetry was looked for, except any that an order of spins or orbitals brings, so the crystal may be unstable against one.", "The hull is built from a list of measured and predicted phases of these elements, in the same method. Most of those were relaxed by a learned potential and then loosely by DFT, which in a few left the potential's cell as it was.", "The states at the Fermi level are averaged over about 0.1 eV.", "The formation energy is relative to fcc Ca, hcp Zn and α-Ga.", "Our list of phases has no other structure of this formula, so none was compared.", "The relaxed crystal is itself among the listed phases, one from the Materials Project."], "structure": {"cell": {"a": 7.297}, "sites": [["Ca", "8c", 0.25, 0.25, 0.25], ["Zn", "4a", 0, 0, 0], ["Ga", "4b", 0.5, 0.5, 0.5]], "relaxed_in": "r²SCAN", "before_relaxation": {"source": "a calculated one from the Materials Project", "space_group": "Fm-3m", "cell": {"a": 7.301}, "sites": [["Ca", "8c", 0.25, 0.25, 0.25], ["Zn", "4a", 0, 0, 0], ["Ga", "4b", 0.5, 0.5, 0.5]]}}, "values": {"formation_energy_eV_per_atom": -0.375, "energy_above_hull_meV_per_atom": 33, "cohesive_energy_eV_per_atom": 2.49, "band_gap_eV": 0.0, "states_at_fermi_level_per_eV_per_atom": 0.48, "unenhanced_sommerfeld_coefficient_mJ_per_K2_per_mol_of_atoms": 1.14, "density_g_per_cm3": 3.68, "volume_Å3_per_atom": 24.28, "magnetic_order": "none", "dimensions_of_bonding": 3, "is_polar": false, "nearest_neighbours_Å": {"Ca–Ga": 3.16, "Ca–Zn": 3.16}, "neighbours": {"Ca": "4 Zn at 3.16 Å, 4 Ga at 3.16 Å and 6 Ca at 3.65 Å", "Zn": "8 Ca at 3.16 Å [cube]", "Ga": "8 Ca at 3.16 Å [cube]"}, "shortest_distances_of_other_pairs_Å": {"Zn–Ga": 3.65}, "lowest_mixture_of_other_formulas": [{"formula": "Ca8Ga7", "space_group": "P2_13", "share_of_atoms": 0.399, "formation_energy_eV_per_atom": -0.519, "structure_is_by_analogy": true}, {"formula": "CaZn2", "space_group": "Imma", "share_of_atoms": 0.375, "formation_energy_eV_per_atom": -0.318, "structure_is_from": "the Materials Project"}, {"formula": "Ca28Ga11", "space_group": "Imm2", "share_of_atoms": 0.226, "formation_energy_eV_per_atom": -0.362, "structure_is_from": "the Materials Project"}], "energy_above_that_mixture_meV_per_atom": 33}, "notes_on_the_results": {"notes": ["No lower state came from starting with parallel or opposed spins."]}, "run_times": {"relaxation_and_ground_state": ["The learned potential PET-MAD, first guess at the structure, which DFT may not use (4 atoms): 15 s on 4 vCPUs (Intel Xeon).", "r²SCAN single point, 8 runs: from 4 s (4 atoms, 7×7×7 k-mesh, light settings) to 12 s (8 atoms, 256 k-points, spin-polarised, light settings) on 4 vCPUs (AMD EPYC), summing to 53 s.", "r²SCAN relaxation, 2 runs (4 atoms, 4 steps): 7 s (7×7×7 k-mesh) and 10 s (13×13×13 k-mesh) on 4 vCPUs (AMD EPYC).", "r²SCAN single point with band energies (4 atoms, 8×8×8 k-mesh, bands at 96 k-points): 9 s on 4 vCPUs (AMD EPYC).", "Together these used 6.3 vCPU-minutes."]}}